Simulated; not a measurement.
{"formula": "KAgCdSe2", "space_group": "Cmme", "property": "band gap", "method": {"name": "HSE06, without phonons or spin–orbit coupling, but for the values that name the coupling", "program": "dft", "known_error": "In our tests on 80 compounds of Cu or Ag, HSE06 missed the measured gap by 0.35 eV on average, and was usually too narrow."}, "notes": ["Coordinates of k are in the reciprocal axes of the conventional cell."], "values": {"band_gap_eV": 2.18, "gap_type": "indirect", "valence_top_at": "zone-boundary point k = (0, 0, 0.5)", "conduction_bottom_at": "Γ", "least_direct_gap_eV": 2.41, "least_direct_gap_at": "Γ", "band_gap_with_spin_orbit_eV": 2.17}, "structure": {"cell": {"a": 6.271, "b": 14.329, "c": 6.095}, "sites": [["K", "4g", 0, 0.25, 0.2385], ["Ag", "4c", 0, 0, 0], ["Cd", "4b", 0.25, 0, 0.5], ["Se", "8m", 0, 0.1235, 0.7173]], "relaxed_in": "r²SCAN+rVV10", "starting_structure": "a calculated one, made by putting other elements into a structure from the Materials Project or the Crystallography Open Database and relaxing it with the learned potential PET-OMat"}, "ground_state": {"method": "r²SCAN+rVV10", "program": "dft", "energy_above_hull_meV_per_atom": 41, "band_gap_eV": 1.73, "magnetic_order": "none"}, "notes_on_the_results": {"notes": ["The gap with spin–orbit coupling is HSE06's, less the 0.01 eV that the coupling takes from the gap in r²SCAN on this structure."]}, "run_times": {"this_property": ["HSE06 single point with band energies (10 atoms, 36 k-points, bands at 3 k-points): 25 s on 16 vCPUs (Intel Xeon).", "r²SCAN single point, 2 runs (10 atoms): 14 s (36 k-points) and 27 s (144 k-points) on 4 vCPUs (Intel Xeon).", "r²SCAN single point with band energies, 2 runs (10 atoms, 36 k-points): 18 s (bands at 15 k-points) and 35 s (bands at 64 k-points) on 4 vCPUs (Intel Xeon).", "r²SCAN+SOC single point with band energies (10 atoms, 36 k-points, with a search for the band edges over many further k-points): 17 s on 16 vCPUs (Intel Xeon).", "Together these used 17 vCPU-minutes.", "Of these, the runs added for a study of the band edges with spin–orbit coupling (methods run: r²SCAN, r²SCAN+SOC) used 11 vCPU-minutes.", "A calculation may also rest on runs that weren't added for it."]}}